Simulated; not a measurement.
{"formula": "RaAl2(CO3)2(OH)4·3H2O", "space_group": "P-1", "property": "relaxed structure and formation energy", "method": {"name": "r²SCAN+rVV10", "program": "dft", "known_error": "On molecular and organic crystals with hydrogen in our tests, none with a Hubbard U, it put 14 formation energies 0.1 eV per atom below their measured enthalpies, and made volumes 5% too small, on average."}, "notes": ["The values with spin–orbit coupling rest on a further run, with no atom moved. All the others leave it out.", "The hull is built from a list of measured and predicted phases of these elements, in the same method. Most of those were relaxed by a learned potential and then loosely by DFT, which in a few left the potential's cell as it was.", "The formation energy leaves out zero-point energy, which matters with so much hydrogen.", "A label such as Al1 counts that element's sites, in the structure's order.", "Our list of phases has no other structure of this formula, so none was compared.", "Nearly all the compounds of Ra from which the hull is built are copies of like elements' compounds, so a missing competing phase is likelier than usual.", "Radium has no stable isotope, so this crystal is radioactive.", "The gap in r²SCAN+rVV10 is typically 20 to 30% too narrow, by our tests."], "values": {"formation_energy_eV_per_atom": -1.787, "energy_above_hull_meV_per_atom": 0, "cohesive_energy_eV_per_atom": 4.82, "band_gap_eV": 5.9, "gap_is_direct": true, "least_direct_gap_eV": 5.9, "density_g_per_cm3": 3.45, "volume_Å3_per_atom": 8.97, "magnetic_order": "none", "formation_energy_with_spin_orbit_eV_per_atom": -1.787, "band_gap_with_spin_orbit_eV": 5.89, "least_direct_gap_with_spin_orbit_eV": 5.89, "dimensions_of_bonding": 3, "is_polar": false, "nearest_neighbours_Å": {"H–O": 0.97, "C–O": 1.27, "Al–O": 1.85, "Ra–O": 2.81}, "neighbours": {"Ra": "11 O at 2.81 to 3.48 Å [2 more O at 4.03 to 4.04 Å]", "Al1, Al2, Al3 and Al4": "6 O at 1.85 to 1.98 Å [AlO₆ octahedron, angles 80 to 100°]", "H1, H2, H4, H7, H8 and H10": "1 O at 0.97 to 0.98 Å, facing 1 O at 1.78 to 1.92 Å (O–H···O 149 to 176°)", "H3 and H6": "1 O at 0.99 to 1.00 Å, facing 1 O at 1.57 to 1.70 Å (O–H···O 167 to 173°)", "H5 and H9": "1 O at 0.97 Å, facing 1 O at 2.15 to 2.24 Å (O–H···O 132°)", "C1 and C2": "3 O at 1.27 to 1.30 Å", "O1": "2 H at 0.98 and 1.00 Å (107° apart) and 2 Ra at 2.82 and 2.83 Å (Ra–O–Ra 88°)", "O2 and O3": "1 C at 1.29 Å, 1 Al at 1.90 to 1.98 Å (C–O–Al 126 to 128°) and 1 Ra at 2.92 to 3.26 Å", "O4 and O10": "2 H at 0.97 to 0.98 Å (103° apart)", "O5, O7 and O8": "1 H at 0.97 to 0.98 Å and 2 Al at 1.85 to 1.91 Å (Al–O–Al 96 to 99°)", "O6": "1 H at 0.99 Å, 2 Al at 1.88 Å (Al–O–Al 97°) and 1 Ra at 2.81 Å", "O9": "1 C at 1.27 Å and 3 Ra (1 at 2.87, 1 at 2.98 and 1 at 3.12 Å)", "O11": "1 C at 1.27 Å and 1 Ra at 3.48 Å", "O12 and O13": "1 C at 1.29 to 1.30 Å, 1 Al at 1.90 to 1.91 Å (C–O–Al 129°) and 1 Ra at 2.86 to 2.88 Å"}, "shortest_distances_of_other_pairs_Å": {"Al–Al": 2.83, "Ra–C": 3.27, "Ra–Al": 3.8, "Ra–Ra": 3.93}, "lowest_mixture_of_other_formulas": [{"formula": "Al(OH)3", "space_group": "P2_12_12_1", "share_of_atoms": 0.5, "formation_energy_eV_per_atom": -1.926, "structure_is_from": "the Materials Project"}, {"formula": "H2O", "space_group": "R-3", "share_of_atoms": 0.214, "formation_energy_eV_per_atom": -1.067, "structure_is_from": "the Materials Project"}, {"formula": "RaCO3", "space_group": "Pnma", "share_of_atoms": 0.179, "formation_energy_eV_per_atom": -2.428, "structure_is_by_analogy": true}, {"formula": "CO2", "space_group": "Pa-3", "share_of_atoms": 0.107, "formation_energy_eV_per_atom": -1.384, "structure_is_from": "the Materials Project"}], "energy_above_that_mixture_meV_per_atom": -13}, "structure": {"cell": {"a": 5.656, "b": 9.619, "c": 10.305, "alpha": 115.4, "beta": 94.81, "gamma": 93.17}, "sites": [["Ra", "2i", 0.2264, 0.1403, 0.6669], ["Al", "1a", 0, 0, 0], ["Al", "1c", 0, 0.5, 0], ["Al", "1d", 0.5, 0, 0], ["Al", "1e", 0.5, 0.5, 0], ["H", "2i", 0.0508, 0.2188, 0.3995], ["H", "2i", 0.0953, 0.5238, 0.7068], ["H", "2i", 0.159, 0.742, 0.5021], ["H", "2i", 0.2038, 0.7897, 0.8076], ["H", "2i", 0.2467, 0.4227, 0.4123], ["H", "2i", 0.2357, 0.2834, -0.0006], ["H", "2i", 0.2544, 0.706, 0.9669], ["H", "2i", 0.2952, 0.2119, 0.1669], ["H", "2i", 0.3463, 0.5616, 0.6808], ["H", "2i", 0.4321, 0.3276, 0.4438], ["C", "2i", 0.277, 0.9585, 0.2267], ["C", "2i", 0.3076, 0.5915, 0.2737], ["O", "2i", 0.055, 0.8239, 0.5537], ["O", "2i", 0.07, 0.963, 0.1657], ["O", "2i", 0.0922, 0.5675, 0.2098], ["O", "2i", 0.1829, 0.5794, 0.6624], ["O", "2i", 0.2243, 0.8634, 0.9093], ["O", "2i", 0.2298, 0.3574, 0.9567], ["O", "2i", 0.2594, 0.6255, 1], ["O", "2i", 0.2727, 0.148, 0.0625], ["O", "2i", 0.2927, 0.9419, 0.3429], ["O", "2i", 0.3091, 0.3227, 0.3684], ["O", "2i", 0.3468, 0.6404, 0.4101], ["O", "2i", 0.4696, 0.97, 0.17], ["O", "2i", 0.4891, 0.5649, 0.2014]], "relaxed_in": "r²SCAN+rVV10", "before_relaxation": {"source": "a guess, made by putting other elements into another crystal's structure, with its cell estimated from like compounds, by learned potentials and a fit to DFT's volumes", "space_group": "P-1", "cell": {"a": 5.668, "b": 9.968, "c": 10.674, "alpha": 115.51, "beta": 95.61, "gamma": 92.73}, "sites": [["Ra", "2i", 0.2137, 0.1404, 0.6874], ["Al", "1a", 0, 0, 0], ["Al", "1c", 0, 0.5, 0], ["Al", "1d", 0.5, 0, 0], ["Al", "1e", 0.5, 0.5, 0], ["H", "2i", 0.0478, 0.2027, 0.4139], ["H", "2i", 0.1168, 0.5274, 0.716], ["H", "2i", 0.1569, 0.7575, 0.4863], ["H", "2i", 0.1962, 0.7952, 0.8149], ["H", "2i", 0.2301, 0.4028, 0.4052], ["H", "2i", 0.2398, 0.2941, 0.0095], ["H", "2i", 0.2526, 0.698, 0.9638], ["H", "2i", 0.2966, 0.1998, 0.1634], ["H", "2i", 0.3323, 0.5797, 0.6648], ["H", "2i", 0.4287, 0.3295, 0.4577], ["C", "2i", 0.284, 0.9515, 0.2159], ["C", "2i", 0.3115, 0.6066, 0.267], ["O", "2i", 0.0471, 0.8353, 0.535], ["O", "2i", 0.0754, 0.9641, 0.161], ["O", "2i", 0.0959, 0.5788, 0.2026], ["O", "2i", 0.1643, 0.5892, 0.671], ["O", "2i", 0.2228, 0.8682, 0.9123], ["O", "2i", 0.2322, 0.3612, 0.9644], ["O", "2i", 0.2549, 0.6136, 0.9861], ["O", "2i", 0.2731, 0.1436, 0.0621], ["O", "2i", 0.3018, 0.9275, 0.3232], ["O", "2i", 0.3231, 0.318, 0.3747], ["O", "2i", 0.3491, 0.656, 0.399], ["O", "2i", 0.4745, 0.9636, 0.1606], ["O", "2i", 0.4928, 0.5835, 0.1979]]}}, "notes_on_the_results": {"notes": ["DFT reaches this structure both by itself and after a learned potential has taken the relaxation's first steps. No distortion of lower symmetry was looked for, except any that an order of spins or orbitals brings, so the crystal may be unstable against one.", "Through its 11 O, Ra shares a face with 1 Ra, edges with 1 Ra, 2 Al and 3 C, and corners with 2 Ra, 2 Al and 2 C. Through their 6 O, Al1 and Al3 each share edges with 2 Al, and corners with 2 Ra and 2 C. Through their 6 O, Al2 and Al4 each share edges with 2 Ra and 2 Al, and corners with 2 C. Through its 3 O, C1 shares edges with 2 Ra, and corners with 1 Ra and 2 Al. Through its 3 O, C2 shares an edge with 1 Ra, and corners with 1 Ra and 2 Al.", "The formation energy is relative to bcc Ra, fcc Al, H₂ molecules, graphite and O₂ molecules.", "The Al(OH)₃ in the mixture lies 12 meV per atom below a measured form, which is in space group P2_1/c (COD 1200016).", "The relaxed crystal is itself among the listed phases, one built by analogy with a form of BaAl₂H₁₀C₂O₁₃.", "No moments survive from a start with parallel spins.", "The band gap is direct, at Γ."]}, "run_times": {"relaxation_and_ground_state": ["The learned potential PET-MAD, first guess at the structure, which DFT may not use (56 atoms): 49 s on 4 vCPUs (AMD EPYC).", "r²SCAN+rVV10 single point, 3 runs (56 atoms): from 22 s (12 k-points) to 97 s (16 k-points, spin-polarised) on 16 vCPUs (Intel Xeon), summing to 3.4 min.", "r²SCAN+rVV10 relaxation, 4 runs (56 atoms): from 73 s (12 k-points, 4 steps) to 8.3 min (24 k-points, 19 steps) on 16 vCPUs (Intel Xeon), summing to 14 min.", "r²SCAN+rVV10 single point with band energies, 2 runs (56 atoms, 24 k-points): 44 s (bands at 8 k-points) and 95 s (bands at 80 k-points) on 16 vCPUs (Intel Xeon).", "r²SCAN+rVV10+SOC single point with band energies (56 atoms, 12 k-points, bands at 12 k-points): 4.0 min on 16 vCPUs (Intel Xeon).", "Together these used 6.5 vCPU-hours."]}}